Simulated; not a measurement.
{"formula": "Tl2PuF6", "space_group": "Immm", "property": "magnetic ordering temperature, exchange couplings and magnons", "method": {"name": "r²SCAN+U (U = 1 eV on Pu) fit to collinear orders' energies, with a classical Monte Carlo", "program": "The DFT code and UppASD 6.0.2", "known_error": "Our tests had too few crystals with such spins to give its error."}, "notes": ["These values belong to the calculated collinear order, which may well not be the real one, and another order would have others.", "The couplings are from the energies of collinear orders, with the relaxed crystal held. 11 runs were made, in cells of up to 36 atoms. The k-meshes have 18 to 30 points.", "The Curie–Weiss temperature is much rougher than an ordering temperature, and can have the wrong sign where couplings compete.", "With the same couplings, quantum spins S would have mean-field and Curie–Weiss temperatures (S + 1)/S times as large as these classical ones.", "With a U the couplings and magnons may still be too strong. Classical spins order too low, which can hide that in the temperature.", "The remaining notes are on the crystal's structure and ground state.", "An order of f orbitals can distort a crystal far more here than it really does.", "r²SCAN+U can choose the wrong magnetic order, or give one to a crystal that really has none."], "caution": "Some of these results are doubtful; see the notes after them.", "values": {"curie_temperature_K": null}, "structure": {"cell": {"a": 4.042, "b": 6.533, "c": 12.703}, "sites": [["Tl", "4i", 0, 0, 0.3322], ["Pu", "2a", 0, 0, 0], ["F", "4h", 0, 0.3142, 0.5], ["F", "8l", 0, 0.2138, 0.1344]], "relaxed_in": "r²SCAN+U (U = 1 eV on Pu)", "starting_structure": "a calculated one from the Alexandria database"}, "ground_state": {"method": "r²SCAN+U", "program": "dft", "energy_above_hull_meV_per_atom": 0, "magnetic_order": "ferromagnetic", "kind_of_order_is_decided_in_this_method": false}, "notes_on_the_results": {"notes": ["Because of the f moments of Pu, none of the figures below is given as a value.", "They are fitted to E = −Σ J e·e over pairs of unit vectors, so a positive J favours parallel spins. There are 4 couplings, out to 7.7 Å, which take in those of longer bonds. The fit misses the energies by 0.00 meV per spin, where those energies span 0.61 meV per spin. The spins are Pu 4.0 μB, by the orders' net moments. Spin–orbit coupling is left out, and the functional describes the f moments of Pu badly, so what follows may be far from the truth.", "The chief couplings in meV, each with the first atom's number of such neighbours: Pu–Pu +0.26 (2 at 4.04 Å), 0.00 (2 at 6.53 Å), +0.01 (8 at 7.42 Å), +0.01 (4 at 7.68 Å).", "All of one atom's couplings add up to: Pu +0.68 meV.", "In the model this order is stable against every small turn, so no spiral, canting or other order lies lower.", "In a classical Monte Carlo (UppASD) it orders at 1.5 K, against 2.6 K in mean field. The Curie–Weiss temperature is +2.6 K for these classical spins.", "Magnons, by UppASD's linear spin-wave theory without anisotropy: their band is 0.61 meV wide, and the stiffness D of ħω = Dq² is 1.2 meV Å², the geometric mean of three principal values that run from 0.64 to 2.4. That is an exchange stiffness A of 0.01 pJ/m.", "The remaining notes are on the crystal's structure and ground state.", "The crystal's relaxation moved far from the starting structure.", "The crystal's relaxation began in space group P4_2/mnm with 18 atoms in the primitive cell, and didn't keep that symmetry.", "The ground state's moments on plutonium are the spins alone, without the orbital moments that spin–orbit coupling brings. The real moments on plutonium, and their order, may be quite different, or they may vanish.", "The magnetic order is undecided, since the lowest states are too close to rank with confidence."]}, "run_times": {"this_property": ["r²SCAN+U single point, 9 runs (36 atoms, spin-polarised): from 39 s (18 k-points) to 92 s (20 k-points) on 16 vCPUs (Intel Xeon), summing to 9.4 min.", "r²SCAN+U single point, 2 runs (18 atoms, 30 k-points, spin-polarised): 43 to 62 s each on 4 vCPUs (Intel Xeon).", "UppASD, classical Heisenberg Monte Carlo temperature scan with the model's ground state and spin waves (2 spins and 16 couplings per cell, supercells of some thousands of spins): 23 s on 16 vCPUs (AMD EPYC).", "Together these used 2.7 vCPU-hours."]}}